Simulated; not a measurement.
{"formula": "CuInSe2", "space_group": "I-42d", "property": "an insulator's onset of absorption, refractive index and limiting solar efficiency", "method": {"name": "an absorption spectrum, starting from the crystal as relaxed in HSE06", "program": "dft", "settings": {"gap": "own", "wavelength": 589, "thickness": 500}, "run_in": "r²SCAN", "in_general": "Direct transitions are summed as independent particles, usually on r²SCAN's bands, and all are moved by one shift, to the chosen method's least direct gap. Excitons, local fields, phonons and spin–orbit coupling are left out. Abbe numbers are typically a quarter too high, and absorption near the edge is often only half the measured. The DFT code gives the shifted dielectric function and the gap's transitions, from few k-points, since it interpolates by k·p theory. Our own scripts work out the absorption, indices, Kane energy and a film's limiting efficiency under NREL's ASTM G173 spectrum."}, "caution": "Some of these results are doubtful; see the notes after them.", "values": {"photon_energy_at_which_absorption_reaches_1_per_μm_in_eV": null, "height_of_the_onset_of_absorption_above_the_band_gap_in_eV": null, "Kane_energy_of_the_transition_across_the_least_direct_gap_in_eV": null, "spread_of_the_onset_of_absorption_between_polarisations_in_eV": null, "absorption_coefficient_at_589_nm_in_per_μm": null, "limiting_solar_efficiency_of_a_film_500_nm_thick_in_%": null, "refractive_index_at_589_nm": null, "refractive_index_at_589_nm_if_that_lies_below_the_direct_gap": null, "long-wave_refractive_index_by_independent_particles": null, "electronic_permittivity_by_independent_particles": null, "birefringence_at_589_nm": null, "birefringence_at_589_nm_if_that_lies_below_the_direct_gap": null, "long-wave_birefringence_by_independent_particles": null, "Abbe_number": null}, "structure": {"cell": {"a": 5.827, "c": 11.725}, "sites": [["Cu", "4a", 0, 0, 0], ["In", "4b", 0, 0, 0.5], ["Se", "8d", 0.227, 0.25, 0.125]], "relaxed_in": "HSE06", "starting_structure": "a measured one from the Crystallography Open Database"}, "notes_on_the_results": {"notes": ["Optical spectrum by independent particles, in the DFT code with r²SCAN, on the structure that HSE06 relaxed, without excitons, local fields, phonons or spin–orbit coupling. Every transition is moved up by 0.77 eV, which makes the least direct gap the same as in HSE06, 0.83 eV. That is also its band gap.", "The transition across r²SCAN's least direct gap, at Γ, is allowed: its Kane energy 2|p|²/m is 5.57 eV, as a mean over polarisations (5.8 across c and 5.1 along c). That is summed over the 3 transitions within about 0.03 eV of the lowest.", "Averaged over polarisations, absorption reaches 1 per μm (10⁴ cm⁻¹) at 0.85 eV, which is 0.01 eV above the band gap of 0.83 eV, and 10 per μm at 2.05 eV. At 589 nm (2.10 eV) it is 10 per μm.", "The polarisations' onsets lie close together: their spread, from where one reaches 1 per μm to where all do, is 0.03 eV.", "Up to 8 eV, the mean ε₂ has peaks of 7.5 at 2.7 eV, 8.8 at 5.3 eV, 8.9 at 6.5 eV and 8.6 at 7.3 eV.", "With the ions held, the mean permittivity is 9.06 in the static limit, for a long-wave index of 3.01 and a birefringence of 0.033. At 589 nm the mean refractive index is 3.09 (3.11 across c and 3.05 along c), with a birefringence of 0.054. That photon's energy lies above the direct gap, so the index there is the real part of a complex one, and can change fast with the wavelength. The mean index rises by 0.3522 from 656 to 486 nm, for an Abbe number of 5.9, which doesn't count, since the crystal absorbs at or near those wavelengths.", "Sunlight (AM1.5G) offers 52.7 mA/cm² above the band gap of 0.83 eV, of which a film 500 nm thick on a mirror, with no reflection at its front, absorbs 52.3. With only the radiative loss of a perfect absorber with that gap, the film's efficiency would be 26.4%.", "The shift exceeds the gap that it corrects, so the strength of the absorption near the edge is uncertain.", "The unshifted direct gap is under 0.15 eV. The dipoles grow as one over that gap, and a shift doesn't shrink them, so the absorption near the edge can be far too high. These values therefore don't count as results."]}, "run_times": {"this_calculation": ["r²SCAN single point with independent-particle optics, 2 runs (8 atoms, 288 k-points): 21 s (1 k-point for the optics, 11 empty bands) and 12 min (37 empty bands) on 4 vCPUs (Intel Xeon)."]}}